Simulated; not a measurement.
{"material": "amorphous SiO₂/largely crystalline HfO₂ with an oxide layer of 75% Be and 25% In", "family": "dipole layers between amorphous silica and largely crystalline hafnia", "design": {"dopant": "In", "codopant": "Be", "share": 75}, "added_cations_1e14_per_cm2": {"Be": 5.44, "In": 1.81}, "method": "Learned potentials made this structure. NEP89 quenched the two films, and PET-MAD relaxed them, and then, with every mass set to 25 u, melted the middle of the stack at 5000 K, held it at 3200 K for 4.5 ps, cooled it to 1400 K in 9 ps and then to 100 K, and relaxed it. r²SCAN at 500 eV (PAW, Γ point, dipole correction) then relaxed it for up to 12 steps, towards 0.12 eV/Å. Atoms tagged 0 stayed where the potentials put them, and those tagged 2 moved as one body. The undoped stacks' and crystalline oxides' values were calculated beforehand in the DFT code, with the same PAW files. A threshold shift is the vacuum step of a blank, which is the same stack with a layer of HfO₂, less this stack's.", "check_against_measurements": "This method missed its check: for six elements, differences between mean shifts were 0.32 V off, where 0.25 was allowed and predicting no change gives 0.44. That supports a large change's direction, and not its size. The other quantities are unchecked. No measured shift was compared for Be. No measured shift was compared for In.", "limits": "There is no silicon channel, gate metal or fixed charge, and the layer was put at the interface by hand. The potentials have no explicit long-range electrostatics. PET-MAD's energies favour large dipoles more than r²SCAN's do, so it probably exaggerates differences between layers. The slab's free faces can set its gap. The melt's height is fixed by an assumed volume for each oxide, which the added thickness mostly repeats.", "note": "This is one small glass. Its step scatters from glass to glass by 0.6 to 1.2 V, depending on the layer, so only the mean of many is a prediction. A state's shares are as the DFT code divides it among the atoms, and another division would give other shares.", "zero_of_the_shifts": "The blank only adds HfO₂ to HfO₂, which should shift nothing, yet its vacuum step lies 0.26 ± 0.05 V from that of the stack with no layer, for an unknown cause. So the zero of these shifts is unsure by about that much, and those from the blank were mostly more negative than the measured ones.", "threshold_shift_of_all_cells_V": {"mean": 0.143, "standard_error": 0.076, "cells": 128, "mean_from_the_stack_with_no_layer": 0.407}, "r2SCAN": {"vacuum_step_hafnia_less_silica_eV": -1.736, "slab_gap_eV": 4.157, "highest_filled_state_shares": {"Si": 0.01, "O": 0.95, "Hf": 0.02, "Be": 0.01, "In": 0.01}, "lowest_empty_state_shares": {"Si": 0.0, "O": 0.47, "Hf": 0.37, "Be": 0.0, "In": 0.15}, "threshold_shift_V": 0.209, "largest_force_left_eV_per_angstrom": 0.079, "dopants": {"Be": {"effective_coordination_number": 3.33, "oxygen_bond_angstrom": 1.591, "share_of_its_oxygens_on_Si": 0.59, "share_of_its_oxygens_on_Hf": 0.59}, "In": {"effective_coordination_number": 5.31, "oxygen_bond_angstrom": 2.114, "share_of_its_oxygens_on_Si": 0.0, "share_of_its_oxygens_on_Hf": 1.0}}, "Si_O_Si_bridges": 40, "oxygens_on_one_Si": 16, "O_O_bonds": 0}, "structure_from_the_learned_potentials": {"cell_angstrom": [10.5, 10.5, 28.0], "elements": "Si Si O O Si O Si O Si Si O O O O O O Si O O Si O O Si O O O O O Si O O O O Si O O Si Si O O Si O Si Si O O Si Si O O O O O O Si O O O O O O O Si O O Si O Si Si O O Si O O O Hf Hf O Hf Hf O Hf Hf O O O O O O Hf O O O O O O O O O Hf Hf O O O Hf Hf O O O Hf O O O O Hf O Hf O O Hf Hf O Hf Hf Hf Hf O O O O O Hf O Hf O O O O O Hf O O O Hf Be Be Be O O O Be O Be In O O In O O O Be", "tags": "10101111000111100010000110110000000110011110001110101001110001100001000111221222111212212211122122212112111212222121112212112121112222112121112211111111111111111", "positions_angstrom": [[0.877, 3.87, 12.043], [3.743, 7.962, 6.196], [7.548, 9.36, 12.658], [6.683, 7.696, 8.091], [9.944, 6.308, 11.989], [1.261, 7.835, 9.506], [7.287, 0.135, 11.75], [2.708, 5.606, 9.255], [7.82, 4.75, 7.249], [2.595, 2.684, 7.525], [5.491, 1.182, 6.362], [4.392, 0.054, 14.895], [4.304, 5.756, 12.271], [6.837, 1.362, 12.739], [6.143, 10.295, 10.638], [7.615, 5.301, 8.767], [2.109, 6.927, 8.505], [10.08, 1.79, 8.362], [6.13, 6.787, 10.506], [6.416, 6.373, 8.975], [4.412, 10.348, 8.324], [3.906, 3.559, 7.845], [4.159, 0.345, 6.788], [8.711, 0.748, 11.231], [1.276, 8.874, 15.457], [9.396, 4.462, 7.086], [6.585, 6.822, 13.156], [4.077, 1.34, 10.528], [6.806, 7.455, 6.479], [1.114, 6.364, 7.373], [6.284, 1.548, 8.859], [2.072, 2.208, 8.962], [2.573, 7.153, 5.344], [4.028, 4.717, 8.966], [5.128, 5.672, 8.313], [0.179, 3.23, 10.675], [10.136, 7.937, 9.595], [6.64, 1.864, 7.293], [7.368, 5.939, 6.224], [6.65, 4.6, 11.767], [5.796, 0.13, 15.572], [0.881, 5.51, 11.927], [10.134, 10.451, 11.385], [9.496, 8.738, 6.551], [3.752, 9.564, 5.896], [1.523, 3.654, 6.852], [7.686, 1.86, 14.036], [0.598, 2.04, 9.619], [4.555, 4.082, 10.336], [0.493, 5.216, 5.156], [9.032, 5.18, 12.736], [6.892, 3.44, 7.016], [2.944, 0.962, 12.919], [9.544, 8.254, 8.112], [1.056, 6.641, 5.781], [9.58, 6.64, 10.42], [9.786, 9.117, 10.583], [0.757, 0.732, 10.532], [3.296, 7.754, 7.76], [2.926, 1.389, 6.635], [8.011, 1.134, 6.896], [9.047, 1.158, 14.483], [5.831, 6.096, 11.96], [10.473, 7.84, 5.599], [5.292, 7.533, 5.863], [9.605, 1.288, 6.868], [10.063, 10.273, 6.486], [5.176, 0.592, 9.592], [0.107, 3.94, 6.148], [7.954, 8.522, 6.009], [10.096, 2.412, 5.759], [3.54, 1.996, 11.928], [8.125, 0.215, 17.378], [0.49, 5.983, 15.451], [1.857, 3.986, 21.027], [8.577, 0.485, 22.409], [9.649, 4.55, 14.867], [4.575, 7.491, 20.834], [3.33, 0.488, 22.418], [5.991, 2.237, 21.308], [5.85, 2.184, 19.158], [1.446, 9.186, 17.443], [7.242, 2.15, 17.364], [9.828, 3.99, 20.823], [2.73, 0.124, 18.03], [9.826, 0.488, 20.827], [4.626, 2.241, 22.785], [5.293, 9.214, 19.111], [4.576, 0.491, 20.831], [0.744, 5.738, 21.309], [0.191, 10.239, 12.868], [6.222, 4.004, 17.218], [0.267, 9.252, 19.167], [9.825, 7.489, 20.824], [1.856, 7.489, 21.028], [9.306, 8.833, 15.422], [9.874, 2.24, 22.783], [7.434, 9.238, 22.832], [7.433, 5.733, 22.838], [7.967, 7.994, 13.978], [5.991, 9.238, 21.311], [8.486, 2.422, 18.897], [0.61, 5.612, 19.097], [2.183, 2.238, 22.844], [1.584, 5.875, 17.36], [4.511, 0.577, 18.748], [3.518, 2.495, 18.106], [2.184, 9.238, 22.843], [2.742, 7.713, 17.877], [3.328, 7.488, 22.42], [7.106, 0.487, 21.017], [4.576, 3.995, 20.833], [1.856, 0.488, 21.03], [0.316, 0.456, 16.996], [0.743, 2.237, 21.312], [0.629, 2.209, 19.078], [4.605, 7.35, 18.546], [5.795, 5.784, 19.217], [9.875, 9.234, 22.783], [8.58, 7.484, 22.41], [9.824, 3.898, 18.521], [7.432, 2.235, 22.832], [1.768, 1.962, 17.257], [4.785, 4.021, 18.654], [0.742, 9.237, 21.312], [0.159, 0.022, 14.804], [7.106, 3.988, 21.018], [8.194, 6.076, 15.312], [0.342, 3.494, 13.526], [3.422, 5.334, 18.064], [7.102, 7.485, 21.025], [3.328, 3.987, 22.419], [9.875, 5.735, 22.78], [8.579, 3.985, 22.408], [7.867, 7.95, 17.569], [6.81, 9.369, 15.451], [4.626, 5.738, 22.795], [8.54, 5.486, 18.477], [2.183, 5.738, 22.839], [7.167, 5.996, 17.024], [5.478, 6.991, 16.859], [8.922, 3.51, 16.562], [4.628, 9.24, 22.789], [5.989, 5.735, 21.316], [8.005, 9.268, 16.612], [7.778, 4.384, 12.747], [3.777, 4.399, 11.87], [7.896, 3.455, 13.955], [5.614, 0.654, 17.124], [1.924, 1.231, 15.32], [0.09, 7.695, 15.64], [0.246, 7.492, 17.26], [3.132, 0.754, 14.405], [9.382, 7.416, 18.82], [1.006, 3.884, 17.089], [6.654, 1.578, 15.282], [9.606, 0.567, 18.759], [2.469, 3.387, 11.809], [4.711, 3.012, 12.45], [9.694, 7.53, 13.012], [5.611, 3.575, 11.352]]}, "structure_after_r2SCAN": {"cell_angstrom": [10.5, 10.5, 28.0], "elements": "Si Si O O Si O Si O Si Si O O O O O O Si O O Si O O Si O O O O O Si O O O O Si O O Si Si O O Si O Si Si O O Si Si O O O O O O Si O O O O O O O Si O O Si O Si Si O O Si O O O Hf Hf O Hf Hf O Hf Hf O O O O O O Hf O O O O O O O O O Hf Hf O O O Hf Hf O O O Hf O O O O Hf O Hf O O Hf Hf O Hf Hf Hf Hf O O O O O Hf O Hf O O O O O Hf O O O Hf Be Be Be O O O Be O Be In O O In O O O Be", "tags": "10101111000111100010000110110000000110011110001110101001110001100001000111221222111212212211122122212112111212222121112212112121112222112121112211111111111111111", "positions_angstrom": [[0.885, 3.702, 12.016], [3.743, 7.962, 6.196], [7.593, 9.159, 12.517], [6.683, 7.696, 8.091], [9.964, 6.111, 11.906], [1.262, 7.827, 9.51], [7.329, -0.049, 11.629], [2.711, 5.608, 9.254], [7.82, 4.75, 7.249], [2.595, 2.684, 7.525], [5.491, 1.182, 6.362], [4.364, -0.241, 14.673], [4.262, 5.673, 12.226], [6.798, 1.139, 12.618], [6.204, 10.138, 10.498], [7.615, 5.301, 8.767], [2.109, 6.927, 8.505], [10.08, 1.79, 8.362], [6.128, 6.749, 10.516], [6.416, 6.373, 8.975], [4.412, 10.348, 8.324], [3.906, 3.559, 7.845], [4.159, 0.345, 6.788], [8.748, 0.634, 11.178], [1.212, 8.552, 15.316], [9.396, 4.462, 7.086], [6.55, 6.631, 13.155], [4.15, 1.275, 10.523], [6.806, 7.455, 6.479], [1.114, 6.364, 7.373], [6.284, 1.548, 8.859], [2.072, 2.208, 8.962], [2.573, 7.153, 5.344], [4.028, 4.717, 8.966], [5.128, 5.672, 8.313], [0.157, 3.061, 10.69], [10.133, 7.84, 9.568], [6.64, 1.864, 7.293], [7.368, 5.939, 6.224], [6.621, 4.491, 11.69], [5.75, -0.16, 15.383], [0.909, 5.334, 11.89], [10.161, 10.314, 11.307], [9.496, 8.738, 6.551], [3.752, 9.564, 5.896], [1.523, 3.654, 6.852], [7.658, 1.628, 13.908], [0.613, 1.935, 9.598], [4.52, 4.017, 10.315], [0.493, 5.216, 5.156], [9.049, 4.949, 12.599], [6.892, 3.44, 7.016], [2.904, 0.841, 12.818], [9.544, 8.254, 8.112], [1.056, 6.641, 5.781], [9.64, 6.484, 10.337], [9.716, 8.965, 10.588], [0.775, 0.558, 10.408], [3.296, 7.754, 7.76], [2.926, 1.389, 6.635], [8.011, 1.134, 6.896], [9.015, 0.917, 14.355], [5.796, 5.978, 11.922], [10.473, 7.84, 5.599], [5.292, 7.533, 5.863], [9.605, 1.288, 6.868], [10.063, 10.273, 6.486], [5.22, 0.534, 9.566], [0.107, 3.94, 6.148], [7.954, 8.522, 6.009], [10.096, 2.412, 5.759], [3.559, 1.904, 11.905], [8.022, -0.132, 17.254], [0.459, 5.702, 15.293], [1.758, 3.608, 20.856], [8.478, 0.107, 22.238], [9.616, 4.261, 14.779], [4.476, 7.112, 20.663], [3.231, 0.109, 22.248], [5.892, 1.858, 21.137], [5.773, 1.82, 18.993], [1.386, 8.838, 17.297], [7.154, 1.823, 17.232], [9.729, 3.611, 20.652], [2.648, -0.219, 17.906], [9.728, 0.11, 20.656], [4.527, 1.862, 22.614], [5.21, 8.843, 18.934], [4.477, 0.113, 20.66], [0.645, 5.359, 21.138], [0.241, 10.061, 12.77], [6.128, 3.659, 17.058], [0.196, 8.897, 19.014], [9.726, 7.11, 20.653], [1.757, 7.111, 20.858], [9.257, 8.56, 15.336], [9.775, 1.862, 22.612], [7.335, 8.86, 22.662], [7.335, 5.355, 22.667], [7.955, 7.802, 13.858], [5.892, 8.859, 21.14], [8.413, 2.077, 18.75], [0.549, 5.24, 18.931], [2.084, 1.859, 22.673], [1.518, 5.539, 17.19], [4.446, 0.202, 18.57], [3.459, 2.14, 17.926], [2.086, 8.86, 22.672], [2.679, 7.357, 17.674], [3.23, 7.109, 22.25], [7.007, 0.109, 20.846], [4.477, 3.616, 20.662], [1.757, 0.109, 20.86], [0.24, 0.128, 16.858], [0.644, 1.859, 21.141], [0.554, 1.859, 18.917], [4.533, 6.976, 18.35], [5.714, 5.419, 19.05], [9.776, 8.855, 22.612], [8.481, 7.105, 22.239], [9.744, 3.558, 18.36], [7.334, 1.856, 22.661], [1.706, 1.632, 17.113], [4.696, 3.663, 18.485], [0.643, 8.858, 21.141], [0.107, -0.272, 14.705], [7.007, 3.609, 20.847], [8.179, 5.772, 15.191], [0.362, 3.269, 13.479], [3.35, 4.982, 17.892], [7.004, 7.107, 20.854], [3.23, 3.609, 22.249], [9.776, 5.356, 22.609], [8.48, 3.606, 22.237], [7.763, 7.611, 17.407], [6.763, 9.08, 15.279], [4.527, 5.36, 22.624], [8.473, 5.152, 18.323], [2.084, 5.36, 22.669], [7.102, 5.63, 16.855], [5.416, 6.632, 16.68], [8.816, 3.193, 16.434], [4.529, 8.862, 22.618], [5.89, 5.357, 21.145], [7.921, 8.942, 16.482], [7.76, 4.209, 12.64], [3.753, 4.315, 11.823], [7.866, 3.223, 13.813], [5.528, 0.315, 16.938], [1.893, 0.885, 15.207], [0.05, 7.378, 15.498], [0.173, 7.156, 17.12], [3.09, 0.468, 14.257], [9.288, 7.09, 18.648], [0.898, 3.54, 16.896], [6.616, 1.293, 15.138], [9.524, 0.215, 18.596], [2.48, 3.266, 11.774], [4.715, 2.921, 12.444], [9.7, 7.311, 12.943], [5.578, 3.462, 11.304]]}, "run_times": ["melt and quench of 2 cells with the learned potential PET-MAD, 64 runs (161 atoms): 4,097 to 6,039 s each on 4 vCPUs (AMD EPYC).", "r²SCAN relaxation, 128 runs (161 atoms): 120 to 942 s each on 16 vCPUs (AMD EPYC, Intel Xeon).", "HSE06 single point, 4 runs (161 atoms): 430 to 622 s each on 16 vCPUs (AMD EPYC)."]}